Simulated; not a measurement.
{"material": "amorphous SiO₂/largely crystalline HfO₂ with an oxide layer of 50% Al and 50% La", "family": "dipole layers between amorphous silica and largely crystalline hafnia", "design": {"dopant": "Al", "codopant": "La", "share": 50}, "added_cations_1e14_per_cm2": {"Al": 3.63, "La": 3.63}, "method": "Learned potentials made this structure. NEP89 quenched the two films, and PET-MAD relaxed them, and then, with every mass set to 25 u, melted the middle of the stack at 5000 K, held it at 3200 K for 4.5 ps, cooled it to 1400 K in 9 ps and then to 100 K, and relaxed it. r²SCAN at 500 eV (PAW, Γ point, dipole correction) then relaxed it for up to 12 steps, towards 0.12 eV/Å. Atoms tagged 0 stayed where the potentials put them, and those tagged 2 moved as one body. The undoped stacks' and crystalline oxides' values were calculated beforehand in the DFT code, with the same PAW files. A threshold shift is the vacuum step of a blank, which is the same stack with a layer of HfO₂, less this stack's.", "check_against_measurements": "This method missed its check: for six elements, differences between mean shifts were 0.32 V off, where 0.25 was allowed and predicting no change gives 0.44. That supports a large change's direction, and not its size. The other quantities are unchecked. Measured with Al alone, in other stacks: +40 mV for each 10¹⁴/cm² (Suarez-Segovia et al., IEEE Electron Device Letters), and +0.12 V for 0.56 nm of its oxide (Zheng et al., IEEE Transactions on Electron Devices, 2022).", "limits": "There is no silicon channel, gate metal or fixed charge, and the layer was put at the interface by hand. The potentials have no explicit long-range electrostatics. PET-MAD's energies favour large dipoles more than r²SCAN's do, so it probably exaggerates differences between layers. The slab's free faces can set its gap. The melt's height is fixed by an assumed volume for each oxide, which the added thickness mostly repeats.", "note": "This is one small glass. Its step scatters from glass to glass by 0.6 to 1.2 V, depending on the layer, so only the mean of many is a prediction. A state's shares are as the DFT code divides it among the atoms, and another division would give other shares.", "zero_of_the_shifts": "The blank only adds HfO₂ to HfO₂, which should shift nothing, yet its vacuum step lies 0.26 ± 0.05 V from that of the stack with no layer, for an unknown cause. So the zero of these shifts is unsure by about that much, and those from the blank were mostly more negative than the measured ones.", "threshold_shift_of_all_cells_V": {"mean": -0.405, "standard_error": 0.08, "cells": 128, "mean_from_the_stack_with_no_layer": -0.14}, "r2SCAN": {"vacuum_step_hafnia_less_silica_eV": 0.06, "slab_gap_eV": 3.638, "highest_filled_state_shares": {"O": 0.95, "Si": 0.0, "Hf": 0.04, "La": 0.0, "Al": 0.0}, "lowest_empty_state_shares": {"O": 0.11, "Si": 0.02, "Hf": 0.0, "La": 0.87, "Al": 0.0}, "threshold_shift_V": -1.668, "largest_force_left_eV_per_angstrom": 0.116, "dopants": {"Al": {"effective_coordination_number": 4.62, "oxygen_bond_angstrom": 1.83, "share_of_its_oxygens_on_Si": 0.28, "share_of_its_oxygens_on_Hf": 0.67}, "La": {"effective_coordination_number": 4.69, "oxygen_bond_angstrom": 2.387, "share_of_its_oxygens_on_Si": 0.47, "share_of_its_oxygens_on_Hf": 0.63}}, "Si_O_Si_bridges": 42, "oxygens_on_one_Si": 12, "O_O_bonds": 0}, "structure_from_the_learned_potentials": {"cell_angstrom": [10.5, 10.5, 29.0], "elements": "O O O Si O Si O Si O O O Si Si O Si O Si O O Si O O O Si Si O O O Si Si O Si O Si O Si O Si O Si O O Si O Si O O O O Si O O O O O O O O O O Si O Si O Si O O O O O Si O Hf Hf O Hf O O O O O O Hf O Hf Hf O Hf O Hf O O O O O Hf Hf Hf O O Hf O Hf O O O O Hf Hf O O O Hf O O O Hf O O Hf O O O Hf O O O O O O Hf O Hf O O O Hf O O Hf O O Hf O O O La O O La O O O O Al O Al O O Al Al La O La", "tags": "11101001101000111110100100000011100101010110010010110101001111001000111022211212212212111122111211121212112121212212112221222121211121221212122111111111111111111111", "positions_angstrom": [[2.565, 5.715, 9.981], [4.52, 1.753, 12.306], [4.434, 0.408, 9.916], [3.048, 6.274, 8.561], [7.987, 8.59, 12.08], [3.704, 4.766, 6.096], [3.866, 1.414, 7.606], [4.525, 0.337, 11.552], [1.053, 0.15, 13.288], [5.513, 8.206, 5.481], [2.768, 3.194, 13.842], [8.765, 9.824, 6.414], [5.03, 0.634, 8.423], [2.208, 0.648, 5.658], [1.777, 9.755, 12.114], [5.925, 10.045, 11.772], [5.659, 6.992, 9.142], [9.833, 1.772, 14.72], [8.4, 1.335, 9.923], [8.962, 6.721, 6.605], [5.874, 5.529, 9.953], [8.94, 5.704, 7.885], [10.147, 10.12, 5.57], [2.524, 4.668, 11.211], [7.987, 1.631, 8.401], [7.657, 6.452, 5.635], [0.04, 3.918, 9.042], [5.44, 9.821, 7.532], [5.764, 9.775, 5.925], [8.961, 4.293, 8.681], [3.382, 9.922, 12.287], [6.382, 8.49, 11.616], [0.459, 1.385, 9.283], [3.611, 1.467, 6.006], [2.461, 5.691, 5.493], [6.775, 4.655, 13.928], [8.666, 0.412, 7.604], [8.261, 1.982, 11.4], [1.766, 6.825, 7.74], [0.655, 10.254, 9.221], [6.324, 6.992, 7.679], [8.342, 4.857, 10.085], [4.132, 3.185, 13.012], [6.371, 1.542, 8.473], [6.106, 6.777, 6.073], [8.079, 0.955, 12.592], [8.414, 3.063, 7.751], [5.112, 5.533, 5.67], [1.164, 8.224, 12.273], [1.471, 6.856, 6.131], [6.486, 8.069, 10.029], [9.986, 9.2, 9.662], [4.819, 0.511, 5.33], [3.987, 4.244, 11.734], [8.879, 8.308, 7.01], [5.432, 3.752, 13.817], [3.632, 4.993, 7.717], [3.628, 3.132, 5.684], [1.65, 5.442, 12.325], [1.642, 10.11, 10.528], [0.036, 0.311, 14.64], [5.424, 7.505, 12.385], [1.202, 9.896, 6.076], [1.726, 8.403, 5.596], [6.926, 4.662, 10.915], [1.096, 9.805, 7.68], [4.09, 7.516, 8.76], [7.354, 10.024, 5.597], [6.984, 3.041, 11.181], [1.764, 3.26, 10.828], [0.387, 2.754, 10.158], [10.402, 6.494, 5.863], [4.14, 9.469, 23.237], [9.397, 9.464, 23.249], [5.287, 0.716, 23.671], [3.565, 9.355, 19.617], [1.788, 2.616, 17.956], [0.36, 2.464, 21.852], [9.384, 9.66, 14.415], [5.612, 5.968, 21.852], [5.283, 4.218, 23.666], [4.23, 7.464, 19.067], [4.136, 5.965, 23.236], [8.143, 2.464, 21.666], [5.497, 0.76, 17.597], [1.478, 0.716, 22.134], [6.906, 4.147, 20.061], [0.382, 7.831, 18.551], [7.452, 3.448, 17.786], [8.14, 6.052, 19.415], [0.363, 9.465, 21.853], [8.138, 5.967, 21.665], [1.548, 0.935, 19.993], [5.615, 9.444, 18.613], [9.488, 4.279, 19.64], [1.473, 7.714, 22.13], [3.185, 2.593, 19.433], [0.773, 0.719, 18.164], [1.639, 5.986, 18.094], [2.847, 0.72, 23.609], [8.471, 2.58, 16.237], [0.04, 7.71, 23.664], [2.976, 5.967, 19.592], [5.282, 7.716, 23.667], [0.45, 8.08, 16.57], [2.11, 9.477, 18.239], [8.101, 0.716, 23.627], [5.335, 7.577, 14.475], [4.137, 2.465, 23.238], [4.121, 0.765, 19.458], [2.886, 5.962, 21.647], [9.899, 9.782, 18.645], [1.474, 4.214, 22.131], [2.892, 9.476, 21.649], [4.26, 4.464, 19.447], [5.618, 9.468, 21.857], [8.264, 2.625, 19.517], [7.652, 8.149, 17.676], [2.843, 4.217, 23.605], [9.395, 2.461, 23.248], [0.358, 5.963, 21.848], [6.858, 7.65, 20.084], [8.097, 7.716, 23.622], [6.728, 4.216, 22.148], [0.04, 4.212, 23.666], [1.74, 4.198, 20.009], [2.89, 2.463, 21.648], [9.62, 1.997, 18.07], [2.844, 7.718, 23.599], [7.374, 0.766, 19.786], [7.988, 9.256, 19.379], [4.925, 7.792, 16.415], [9.392, 5.962, 23.247], [7.179, 1.111, 16.492], [8.097, 4.215, 23.622], [8.147, 9.473, 21.666], [0.416, 4.336, 18.199], [0.044, 0.713, 23.669], [9.356, 7.671, 19.879], [6.732, 0.717, 22.151], [9.589, 6.134, 17.901], [5.617, 2.466, 21.858], [6.727, 7.717, 22.149], [1.812, 7.733, 20.073], [10.245, 3.95, 16.328], [0.91, 0.228, 16.011], [9.057, 7.261, 15.788], [9.784, 2.724, 11.421], [4.134, 0.218, 16.394], [9.695, 7.535, 10.924], [0.238, 6.301, 14.261], [6.572, 6.036, 14.755], [7.17, 5.248, 12.399], [6.671, 9.036, 14.358], [5.816, 7.656, 18.018], [7.956, 3.824, 14.642], [7.903, 9.902, 13.452], [3.168, 7.405, 14.195], [6.39, 5.881, 18.177], [1.679, 6.874, 13.414], [5.848, 4.193, 18.549], [2.72, 9.011, 16.021], [4.946, 2.672, 18.075], [0.567, 3.84, 14.182]]}, "structure_after_r2SCAN": {"cell_angstrom": [10.5, 10.5, 29.0], "elements": "O O O Si O Si O Si O O O Si Si O Si O Si O O Si O O O Si Si O O O Si Si O Si O Si O Si O Si O Si O O Si O Si O O O O Si O O O O O O O O O O Si O Si O Si O O O O O Si O Hf Hf O Hf O O O O O O Hf O Hf Hf O Hf O Hf O O O O O Hf Hf Hf O O Hf O Hf O O O O Hf Hf O O O Hf O O O Hf O O Hf O O O Hf O O O O O O Hf O Hf O O O Hf O O Hf O O Hf O O O La O O La O O O O Al O Al O O Al Al La O La", "tags": "11101001101000111110100100000011100101010110010010110101001111001000111022211212212212111122111211121212112121212212112221222121211121221212122111111111111111111111", "positions_angstrom": [[2.574, 5.676, 9.956], [4.763, 1.76, 12.31], [4.519, 0.414, 9.931], [3.048, 6.274, 8.561], [7.998, 8.58, 12.042], [3.704, 4.766, 6.096], [3.866, 1.414, 7.606], [4.67, 0.371, 11.552], [1.035, 0.198, 12.918], [5.513, 8.206, 5.481], [2.851, 3.126, 13.663], [8.765, 9.824, 6.414], [5.03, 0.634, 8.423], [2.208, 0.648, 5.658], [1.937, 9.822, 11.864], [6.039, 10.044, 11.777], [5.652, 7.026, 9.124], [9.908, 1.898, 14.302], [8.406, 1.387, 9.922], [8.962, 6.721, 6.605], [5.844, 5.551, 9.871], [8.94, 5.704, 7.885], [10.147, 10.12, 5.57], [2.653, 4.624, 11.17], [7.987, 1.631, 8.401], [7.657, 6.452, 5.635], [0.04, 3.918, 9.042], [5.44, 9.821, 7.532], [5.764, 9.775, 5.925], [8.961, 4.293, 8.681], [3.487, 10.025, 12.296], [6.422, 8.473, 11.555], [0.451, 1.378, 9.322], [3.611, 1.467, 6.006], [2.461, 5.691, 5.493], [6.835, 4.742, 13.768], [8.666, 0.412, 7.604], [8.235, 2.077, 11.373], [1.766, 6.825, 7.74], [0.705, 10.24, 9.23], [6.324, 6.992, 7.679], [8.331, 4.863, 10.058], [4.258, 3.175, 12.93], [6.371, 1.542, 8.473], [6.106, 6.777, 6.073], [8.002, 1.065, 12.55], [8.414, 3.063, 7.751], [5.112, 5.533, 5.67], [1.475, 8.275, 11.988], [1.471, 6.856, 6.131], [6.478, 8.12, 9.964], [10.138, 9.201, 9.831], [4.819, 0.511, 5.33], [4.13, 4.136, 11.566], [8.879, 8.308, 7.01], [5.479, 3.857, 13.759], [3.632, 4.993, 7.717], [3.628, 3.132, 5.684], [1.949, 5.447, 12.353], [1.947, 10.188, 10.296], [0.064, 0.424, 14.27], [5.383, 7.527, 12.269], [1.202, 9.896, 6.076], [1.726, 8.403, 5.596], [6.891, 4.712, 10.829], [1.096, 9.805, 7.68], [4.09, 7.516, 8.76], [7.354, 10.024, 5.597], [6.95, 3.109, 11.136], [1.753, 3.279, 10.86], [0.39, 2.762, 10.151], [10.402, 6.494, 5.863], [4.319, 9.801, 22.713], [9.576, 9.796, 22.725], [5.466, 1.048, 23.147], [3.719, 9.688, 19.115], [1.963, 2.917, 17.452], [0.539, 2.796, 21.329], [9.386, 9.803, 14.156], [5.791, 6.3, 21.328], [5.462, 4.551, 23.142], [4.457, 7.781, 18.806], [4.315, 6.297, 22.713], [8.322, 2.796, 21.142], [5.643, 1.075, 17.125], [1.657, 1.048, 21.611], [7.077, 4.462, 19.544], [0.578, 8.119, 17.965], [7.607, 3.72, 17.286], [8.34, 6.353, 18.939], [0.542, 9.798, 21.33], [8.317, 6.3, 21.142], [1.721, 1.206, 19.491], [5.689, 9.782, 18.142], [9.668, 4.584, 19.143], [1.651, 8.047, 21.607], [3.38, 2.947, 18.906], [0.967, 1.018, 17.68], [1.82, 6.291, 17.558], [3.025, 1.053, 23.086], [8.635, 2.734, 15.849], [0.219, 8.042, 23.14], [3.143, 6.306, 19.084], [5.461, 8.048, 23.144], [0.593, 8.293, 15.968], [2.293, 9.767, 17.677], [8.28, 1.048, 23.104], [5.356, 7.541, 14.361], [4.316, 2.797, 22.715], [4.265, 1.118, 18.92], [3.064, 6.294, 21.124], [10.096, 10.072, 18.092], [1.653, 4.546, 21.608], [3.07, 9.809, 21.126], [4.437, 4.815, 18.905], [5.797, 9.801, 21.334], [8.431, 2.942, 19.042], [7.794, 8.522, 17.2], [3.022, 4.549, 23.082], [9.573, 2.794, 22.725], [0.536, 6.295, 21.325], [7.049, 7.993, 19.539], [8.276, 8.049, 23.099], [6.907, 4.548, 21.624], [0.218, 4.545, 23.143], [1.912, 4.528, 19.48], [3.069, 2.796, 21.124], [9.791, 2.269, 17.624], [3.022, 8.05, 23.076], [7.551, 1.081, 19.277], [8.247, 9.595, 18.888], [4.919, 8.019, 16.201], [9.571, 6.294, 22.724], [7.362, 1.276, 16.047], [8.275, 4.547, 23.098], [8.325, 9.806, 21.143], [0.602, 4.65, 17.714], [0.223, 1.045, 23.146], [9.566, 7.982, 19.343], [6.911, 1.049, 21.628], [9.752, 6.412, 17.4], [5.796, 2.798, 21.335], [6.906, 8.049, 21.625], [1.962, 8.06, 19.529], [10.42, 4.187, 15.846], [1.018, 0.474, 15.578], [9.021, 7.548, 15.374], [9.772, 2.801, 11.404], [4.352, 0.585, 15.829], [9.806, 7.442, 11.201], [-0.015, 6.659, 13.397], [6.639, 6.061, 14.683], [7.13, 5.391, 12.263], [6.734, 8.977, 14.251], [5.989, 7.984, 17.73], [8.107, 3.914, 14.248], [7.819, 9.994, 13.314], [3.201, 7.432, 14.078], [6.607, 6.207, 17.71], [1.761, 6.992, 13.202], [6.029, 4.518, 18.031], [2.894, 9.436, 15.455], [5.111, 3.015, 17.546], [0.651, 3.848, 13.772]]}, "run_times": ["melt and quench of 2 cells with the learned potential PET-MAD, 64 runs (164 atoms): 2,289 to 4,539 s each on 4 vCPUs (AMD EPYC, Intel Xeon).", "r²SCAN relaxation, 128 runs (164 atoms): 127 to 995 s each on 16 vCPUs (AMD EPYC, Intel Xeon).", "HSE06 single point, 4 runs (164 atoms): 463 to 758 s each on 16 vCPUs (AMD EPYC)."]}